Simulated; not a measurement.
{"formula": "K3Np2PuS6", "space_group": "C2/m", "property": "refractive index and optical absorption", "method": {"name": "r²SCAN+rVV10 by independent particles, moved to HSE06's gap, without excitons, local fields, phonons or spin–orbit coupling", "program": "dft", "known_error": "We have no test on magnets, and in our tests on 54 other crystals with direct gaps over 1.2 eV, it missed the refractive index measured below the gap by 3% on average."}, "notes": ["Spin–orbit coupling, which is left out, splits a partly filled f shell, and may change the gap and this spectrum markedly.", "The onsets share the error of HSE06's gap. We have no test on such magnets, and in our tests on four magnetic dioxides of actinides HSE06 missed the measured gap by 0.3 eV on average.", "Coordinates of k are in the reciprocal axes of the conventional cell.", "The remaining notes are on the crystal's structure and ground state.", "A partly filled 5f shell has several states in r²SCAN, and a calculation can end in one that is up to 0.1 eV per atom above the lowest, with another gap and another ranking of the magnetic orders.", "The ground state's moments on neptunium and plutonium are the spins alone, without the orbital moments that spin–orbit coupling brings. The real moments on neptunium and plutonium, and their order, may be quite different, or they may vanish.", "r²SCAN puts the filled 5f levels of neptunium and plutonium too high and the empty ones too low, so the real gap may be much wider than r²SCAN's.", "With spin–orbit coupling a gap in r²SCAN+rVV10 is usually too narrow, so it needn't be nearer the real one than the gap without.", "r²SCAN+rVV10 can choose the wrong magnetic order, or give one to a crystal that really has none."], "caution": "Some of these results are doubtful; see the notes after them.", "values": {"refractive_index_at_long_wavelengths": 2.5, "electronic_permittivity": 6.23, "refractive_index_at_589_nm": 2.24, "refractive_index_at_589_nm_by_polarisation": {"along a": 2.25, "along b": 2.31, "perpendicular to the ab plane": 2.25}, "birefringence_at_long_wavelengths": 0.548, "birefringence_at_589_nm": 0.067, "abbe_number": null, "onset_of_direct_absorption_at_1_per_μm_eV": 1.64, "onset_above_band_gap_eV": 0.29, "onset_of_direct_absorption_at_10_per_μm_eV": 1.67, "direct_absorption_at_589_nm_per_μm": 13, "efficiency_of_an_ideal_solar_cell_0.5_μm_thick_by_direct_absorption_percent": 23.5}, "structure": {"cell": {"a": 7.175, "b": 12.407, "c": 7.635, "beta": 108.3}, "sites": [["K", "2a", 0, 0, 0], ["K", "4g", 0, 0.3333, 0], ["Np", "4h", 0, 0.1665, 0.5], ["Pu", "2d", 0, 0.5, 0.5], ["S", "4i", 0.2358, 0, 0.7076], ["S", "8j", 0.2353, 0.3335, 0.7072]], "relaxed_in": "r²SCAN+rVV10", "starting_structure": "a calculated one from the Alexandria database"}, "ground_state": {"method": "r²SCAN+rVV10", "program": "dft", "energy_above_hull_meV_per_atom": 0, "magnetic_order": "ferromagnetic", "kind_of_order_is_decided_in_this_method": false}, "notes_on_the_results": {"notes": ["Every transition is moved up by 0.90 eV, which makes the least direct gap 1.64 eV, as in HSE06. The band gap in HSE06 is 1.35 eV, and without phonons nothing is absorbed between the two.", "The transition across r²SCAN+rVV10's least direct gap, at a point near k = (0.48, 0.36, −0.44), is weak: its Kane energy 2|p|²/m is 0.19 eV, as a mean over polarisations. The first transition at that point whose mean Kane energy is 1 eV or more lies 2.91 eV higher. But absorption is strong just above that gap, so the transition across the least direct gap doesn't describe the edge.", "Some polarisation reaches 1 per μm at 1.64 eV, and at 1.82 eV all of them do, a spread of 0.18 eV. The first polarisation lies at 3° from a and the last perpendicular to the ab plane, 88° apart.", "Up to 9 eV, the mean ε₂, smoothed by 0.1 eV, has peaks of 7.3 at 1.8 eV and 5.3 at 6.3 eV.", "Light of 589 nm lies above the direct gap, so the index there is the real part of a complex one, which we haven't tested and which can change fast with the wavelength. The mean index doesn't rise from 656 nm to 486, where it is 2.65 and 2.01, so it has no Abbe number.", "Sunlight (AM1.5G) offers 34.6 mA/cm² above the band gap of 1.35 eV, of which a film 500 nm thick on a mirror, with no reflection at its front, absorbs 24.4 by direct transitions. With only the radiative loss of a perfect absorber with that gap, a film's efficiency would be 23.5%. That is as uncertain as the absorption near the edge.", "The shift exceeds the gap that it corrects, so the strength of the absorption near the edge is uncertain. Where that absorption is strong, the index is uncertain too, even at long wavelengths. In a magnet one shift for all transitions is crude, and those within an ion's own shell, which colour many such crystals, are missing. With Np and Pu, spin–orbit coupling could lower the edge by anything from almost nothing to about 1.2 eV, and no value from this spectrum is corrected for that. If p, d or f levels of Np and Pu form a band edge, spin–orbit coupling mixes them, which can brighten a weak or forbidden transition, though not one that parity forbids, and can shrink the spread between polarisations. r²SCAN+rVV10 misplaces the f levels of Np and Pu, so the transitions from or to them are unreliable.", "The remaining notes are on the crystal's structure and ground state.", "The magnetic order is undecided, since the lowest states are too close to rank with confidence."]}, "run_times": {"this_property": ["HSE06 single point with band energies (12 atoms, 3×3×3 k-mesh, bands at 9 k-points, spin-polarised): 13 min on 16 vCPUs (Intel Xeon).", "PBEsol+U single point, with its SCF unconverged (12 atoms, 8 k-points, spin-polarised): 20 s on 4 vCPUs (AMD EPYC).", "PBEsol+U single point, 2 runs (12 atoms, 8 k-points, spin-polarised): 8 to 74 s each on 4 vCPUs (AMD EPYC).", "PBEsol+U search for the lowest filling of the orbitals (12 atoms, 8 k-points, spin-polarised, light settings): 74 s on 4 vCPUs (AMD EPYC).", "HSE06 single point with band energies, with its SCF unconverged, 2 runs (12 atoms, 3×3×3 k-mesh, bands at 9 k-points, spin-polarised): 1.8 to 2.8 min each on 16 vCPUs.", "r²SCAN+rVV10 single point with independent-particle optics, 2 runs (12 atoms, 162 k-points, spin-polarised): 6.4 min (1 k-point for the optics, 55 empty bands) and 22 min (95 empty bands, k·p interpolation between the k-points) on 16 vCPUs (Intel Xeon).", "Together these used 13 vCPU-hours."]}}